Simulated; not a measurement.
{"formula": "K2Dy2PaS6", "space_group": "C2/m", "property": "magnetic ground state among collinear orders", "method": {"name": "r²SCAN+rVV10", "program": "our DFT code", "known_error": "On compounds of Ce, Yb and the actinides in our tests, it told rightly whether a magnet has a net moment or is an antiferromagnet in 29 of 41, and gave moments to 30 of 43 that have no magnetic order. Its competing phases and elements may have used any of our builds. Put on one zero, their energies agreed within 0.13 meV per atom in nine of ten, but about one magnetic run in fifty ended in another state."}, "notes": ["The moments are spins alone, and a site's is that within a sphere whose radius is about 0.4 of its atom's shortest bond.", "The values with spin–orbit coupling rest on a further run, with no atom moved and the spins started along c. All the others leave it out. That run, and the one without it on the same k-points, are VASP's in r²SCAN, since our DFT code can't add it with our PAW files that hold 4f electrons in the core. VASP's hold them there too.", "Few compounds of Pa have been made, so a missing competing phase is likelier than usual.", "Dy is calculated as trivalent, with its 4f electrons held in the core, so their moment and levels are left out. Its PAW file is pslibrary's, regenerated with an added f projector that was set by agreement with VASP.", "A partly filled 5f shell has several states in r²SCAN, and a calculation can end in one that is up to 0.1 eV per atom above the lowest, with another gap and another ranking of the magnetic orders.", "The moments on protactinium are the spins alone, without the orbital moment, which opposes the spin and is usually as large or larger. The real moments on protactinium, and their order, may be quite different, or they may vanish.", "r²SCAN puts the filled 5f levels of protactinium too high and the empty ones too low, so the real gap may be much wider than r²SCAN's.", "The ground state's values with spin–orbit coupling are our DFT code's without it, plus the changes that VASP finds in r²SCAN, since our DFT code can't add it with our PAW files that hold 4f electrons in the core."], "caution": "Some of these results are doubtful; see the notes after them.", "values": {"magnetic_order_without_4f_moments": "ferromagnetic", "kind_of_order_is_decided_in_this_method": false, "net_moment_without_4f_moments_μB_per_formula_unit": 1.0, "magnetisation_without_4f_moments_T": 0.038, "site_moments_without_4f_moments_μB": {"Pa": 0.9}, "with_spin_orbit": {"sizes_of_spin_moments_without_4f_moments_μB": {"Pa": 0.87}, "net_spin_moment_without_4f_moments_μB_per_formula_unit": 0.95}, "without_it_on_the_same_k_points": {"sizes_of_spin_moments_without_4f_moments_μB": {"Pa": 0.92}, "net_spin_moment_without_4f_moments_μB_per_formula_unit": 1.0}, "list_of_orders": [{"order": "parallel spins", "energy_meV_per_magnetic_atom": 0}, {"order": "spins opposed in none of the Pa–Pa pairs at 6.95 Å and all at 7.74 Å", "energy_meV_per_magnetic_atom": 0.0}, {"order": "spins opposed in 2/3 of the Pa–Pa pairs at 6.95 Å and all at 7.74 Å", "energy_meV_per_magnetic_atom": 2.9}, {"order": "spins opposed in 2/3 of the Pa–Pa pairs at 6.95 Å and none at 7.74 Å", "energy_meV_per_magnetic_atom": 2.9}]}, "structure": {"cell": {"a": 6.946, "b": 12.031, "c": 7.736, "beta": 107.53}, "sites": [["K", "4g", 0, 0.1681, 0], ["Dy", "4h", 0, 0.334, 0.5], ["Pa", "2c", 0, 0, 0.5], ["S", "4i", 0.2639, 0, 0.3001], ["S", "8j", 0.232, 0.1671, 0.6995]], "relaxed_in": "r²SCAN+rVV10", "starting_structure": "a calculated one from the Alexandria database"}, "ground_state": {"method": "r²SCAN+rVV10", "program": "our DFT code", "energy_above_hull_meV_per_atom": 26}, "notes_on_the_results": {"notes": ["By their coarse meshes of k-points, the list's energies can be several meV off.", "The magnetic order is undecided, since the lowest states are too close to rank with confidence. One of them has opposed spins and no net moment, and the values are for another.", "This is the lowest state found from eight collinear starts. The list's distances and energies, per Pa, are from rougher runs with fewer k-points, on the structure relaxed from parallel spins. With the full k-points, and relaxed only where that promised a gain, the best other state lies within 0.1 meV per Pa of it. In the rougher runs, an opposed order at +2.9 meV per Pa has a gap in r²SCAN+rVV10 that is 0.07 eV wider than parallel spins'. The list leaves out the state without moments, which lies at +411."]}}